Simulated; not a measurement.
{"formula": "CoInTeO6", "space_group": "P312", "property": "Seebeck coefficient against doping and temperature", "of": {"carriers": "electrons"}, "method": {"name": "Boltzmann equation at a constant relaxation time, on r²SCAN+U's bands with spin–orbit coupling", "program": "The DFT code and BoltzTraP2 26.3.1", "known_error": "In our only tests with gaps over 1 eV in r²SCAN, on three oxides and TiCoSb, whose gaps reach 2.2 eV, it fell short of all 14 measured coefficients, typically by a third."}, "notes": ["BoltzTraP2 interpolated the bands from 150 k-points that symmetry leaves distinct, and misses further points near the edges by about 1 meV.", "Each mass is that of one parabolic band with as many electrons and the same conductivity or Seebeck coefficient.", "The values without an axis are for grains of all orientations side by side.", "While one sign of carrier conducts, the coefficient depends on how the relaxation time changes with energy, and not on its length. The second set of values has scattering in proportion to the density of states, which in doped crystals missed measurements by more, nearly always falling short, and sometimes had the wrong sign.", "Doping only moves the Fermi level in the static crystal's bands, which is crude at 10²¹ per cm³. Phonon drag and polarons are left out, and whether the crystal can be so doped or so heated isn't calculated.", "The remaining notes are on the crystal's structure and ground state.", "In a compound of low-spin Fe, Co or Ni without moments, the gap in r²SCAN+U can be too wide as well as too narrow."], "caution": "Some of these results are doubtful; see the notes after them.", "values": {"net_doping_per_cm3": [1e+18, 1e+19, 1e+20, 1e+21], "seebeck_coefficient_microvolt_per_K": {"300 K": [-353, -168, -48, null], "600 K": [-443, -250, -92, null], "900 K": [-502, -307, -138, -81]}, "seebeck_coefficient_with_scattering_by_density_of_states_microvolt_per_K": {"300 K": [-302, -127, -26, null], "600 K": [-392, -201, -54, null], "900 K": [-445, -251, -83, 37]}, "seebeck_coefficient_by_axis_microvolt_per_K": {"a": {"300 K": [-352, -168, -48, null], "600 K": [-443, -250, -91, null], "900 K": [-501, -306, -135, -69]}, "c": {"300 K": [-353, -168, -48, null], "600 K": [-444, -251, -94, null], "900 K": [-505, -310, -144, -98]}}, "conductivity_over_relaxation_time_1e18_per_ohm_m_s": {"300 K": [0.082, 0.81, 7.3, null], "600 K": [0.078, 0.78, 7.1, null], "900 K": [0.072, 0.71, 6.3, 25]}, "conductivity_over_relaxation_time_by_axis_1e18_per_ohm_m_s": {"a": {"300 K": [0.08, 0.79, 7.1, null], "600 K": [0.076, 0.75, 6.9, null], "900 K": [0.07, 0.69, 6.0, 23]}, "c": {"300 K": [0.086, 0.85, 7.8, null], "600 K": [0.083, 0.82, 7.6, null], "900 K": [0.076, 0.76, 6.7, 31]}}, "fermi_level_above_the_conduction_band_bottom_eV": {"300 K": [-0.04, 0.04, 0.22, null], "600 K": [-0.14, -0.01, 0.21, null], "900 K": [-0.26, -0.07, 0.17, 0.49]}, "conductivity_mass_in_electron_masses": {"300 K": [0.34, 0.35, 0.39, null], "600 K": [0.36, 0.36, 0.4, null], "900 K": [0.39, 0.4, 0.45, 1.1]}, "seebeck_mass_in_electron_masses": {"300 K": [0.33, 0.34, 0.35, null], "600 K": [0.34, 0.34, 0.35, null], "900 K": [0.36, 0.36, 0.39, 0.94]}, "highest_power_factor_over_relaxation_time_1e10_W_per_m_K2_s": {"300 K": 2.4, "600 K": 6.9, "900 K": 17}, "doping_at_that_power_factor_per_cm3": {"300 K": 2e+19, "600 K": 6e+20, "900 K": 1e+21}, "seebeck_coefficient_at_that_power_factor_microvolt_per_K": {"300 K": -131, "600 K": -53, "900 K": -81}, "with_a_coefficient_of_at_least_100_microvolt_per_K": {"highest_power_factor_over_relaxation_time_1e10_W_per_m_K2_s": {"600 K": 6.5, "900 K": 12}, "doping_at_that_power_factor_per_cm3": {"600 K": 5e+19, "900 K": 2e+20}, "seebeck_coefficient_at_that_power_factor_microvolt_per_K": {"600 K": -136, "900 K": -101}}, "gap_of_these_bands_eV": 2.28}, "structure": {"cell": {"a": 4.982, "c": 4.623}, "sites": [["Co", "1a", 0, 0, 0], ["In", "1d", "1/3", "2/3", 0.5], ["Te", "1e", "2/3", "1/3", 0], ["O", "6l", 0.3301, 0.0239, 0.7729]], "relaxed_in": "r²SCAN+U (U = 2.3 eV on Co)", "starting_structure": "a guess, made by putting other elements into another crystal's structure, and relaxing or resizing it with learned potentials"}, "ground_state": {"method": "r²SCAN+U", "program": "dft", "energy_above_hull_meV_per_atom": 0, "magnetic_order": "none"}, "notes_on_the_results": {"notes": ["The bands have a gap of 2.28 eV, against a gap of 2.28 eV without spin–orbit coupling.", "Within 0.3 eV of their bottom, the conduction bands have minima at Γ (one valley).", "A null Seebeck coefficient at one doping is where the Fermi level would lie over 0.5 eV beyond the gap, which wasn't calculated.", "The highest power factor is sought among the dopings of 10¹⁷ to 10²¹ per cm³ that give the coefficient the carriers' own sign, and leave the Fermi level within 0.5 eV of the gap. At 600 and 900 K it is still rising at one of those limits. At 600 and 900 K its coefficient is under 100 μV/K in size, so the carriers' own conduction of heat would leave a poor thermoelectric."]}, "run_times": {"this_property": ["r²SCAN+U+SOC single point with band energies, 2 runs (9 atoms, 5×5×5 k-mesh): 12 s (bands at 65 k-points) and 15 s (bands at 110 k-points) on 16 vCPUs (AMD EPYC).", "r²SCAN+U+SOC single point with band energies (9 atoms, 5×5×5 k-mesh, bands at 15 k-points): 19 s on 4 vCPUs (AMD EPYC).", "BoltzTraP2, band interpolation and Boltzmann transport (9 atoms, 16 bands, 150 irreducible k-points): 14 s on 4 vCPUs (AMD EPYC).", "BoltzTraP2, band interpolation and search for valleys (9 atoms, 16 bands, 150 irreducible k-points): 5 s on 4 vCPUs (AMD EPYC).", "Together these used 9.7 vCPU-minutes."]}}